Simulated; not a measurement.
{"formula": "Ti2(PO4)3", "space_group": "R-3c", "property": "a calculation that gave no result", "of": {"calculation": "the phonons' Boltzmann equation", "settings": {"functional": "r2SCAN", "temperature": 300, "grain": 100}}, "method": {"name": "the phonons' Boltzmann equation, for the crystal as relaxed in r²SCAN", "program": "dft"}, "notes": ["The remaining notes are on the crystal's structure and ground state.", "r²SCAN can give a metal moments that are too large, or that the real one lacks, and can choose the wrong order."], "caution": "The crystal's structure or ground state is in some doubt; see the notes after the results.", "structure": {"cell": {"a": 8.575, "c": 21.917}, "sites": [["Ti", "12c", 0, 0, 0.1409], ["P", "18e", 0.2816, 0, 0.25], ["O", "36f", 0.0312, 0.1964, 0.1937], ["O", "36f", 0.0314, 0.1989, 0.9076]], "relaxed_in": "r²SCAN", "starting_structure": "a calculated one from the Materials Project"}, "ground_state": {"method": "r²SCAN", "program": "dft", "energy_above_hull_meV_per_atom": 55, "magnetic_order": "ferromagnetic", "kind_of_order_is_decided_in_this_method": false}, "notes_on_the_results": {"notes": ["The conductivity isn't settled, since in 2 of the first 2 pairs of displaced supercells the electrons settled with other magnetic moments than the crystal's at rest. The supercells have other k-points and another smearing than the ground state, which can change a metal's moments too.", "The remaining notes are on the crystal's structure and ground state.", "The magnetic order is undecided, since the lowest states are too close to rank with confidence.", "The ground state's Fermi level lies about 0.2 eV below a gap of about 3.1 eV, with 2 holes between them for every 34 atoms. The crystal's carriers and moments are those of holes in its anions' p bands. A functional without exact exchange spreads such holes too far, and so can a hybrid on the same symmetric structure. A real crystal would probably trap them, on single anions or in bonds between two, and not be a magnetic metal."]}, "run_times": {"this_calculation": ["Drawing of randomly displaced supercells: 4 s on 4 vCPUs (AMD EPYC).", "r²SCAN single point, 4 runs (spin-polarised): from 1.8 min (102 atoms, 18 k-points) to 3.6 min (170 atoms, 12 k-points) on 16 vCPUs (AMD EPYC), summing to 10 min.", "Together these used 2.7 vCPU-hours."]}}